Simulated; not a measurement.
{"formula": "La6IrPt2Br3", "space_group": "C2/m", "property": "orbital make-up of the electronic states", "method": {"name": "r²SCAN+rVV10, with Löwdin's projections of the states", "program": "our DFT code", "known_error": "In our tests on 61 crystals, our DFT code and VASP agreed within 0.05 eV on a centre and 1 point on a share nine times in ten, but another choice of orbitals often changes a share by 10 to 60% of itself, and typically moves a centre by 0.1 eV, or by 0.3 for an early metal's d and 0.7 for a metal's p."}, "notes": ["Our DFT code projects the states on free atoms' orbitals, made orthogonal by Löwdin's method, and our own script averages over energy, so counts and shares are approximate.", "A shell's centre is the mean energy of the middle 80% of its filled states, over all its element's atoms, and its marks are the means around their 10% and 90% points. Its count includes its share of the bonds, so a formally empty shell has one too.", "Energies are from the Fermi level, and states are counted down to −12 eV, or −17 for La 5d and Br 4p. A shell may have gaps between its marks, so its centre is a mean and needn't be a level. Weight in a distant band can pull a mark far out, and the centre too.", "Densities of states are of both spins, and are converged to about 5%, except beside narrow peaks and in dips. Those at the Fermi level are averaged over about 0.1 eV, so beside a steep edge they take in its tail.", "The rest of the states lies in shells that aren't named, such as most elements' outer s, or in no orbital, as between the atoms. Most metals' empty p shells aren't projected on, so their neighbours' counts and shares take in part of that weight.", "The d shell of La is wide enough to take in part of the neighbours' states, so its weight in the filled states and at the Fermi level can be too high.", "The f shell of La is empty in the free atom, so its count is mixed in from other states, and its weight in the filled states and at the Fermi level depends much on the projection.", "These states are calculated without spin–orbit coupling, which would split Br 4p, Ir 5d and Pt 5d."], "values": {"filled_shells": {"La 5d": {"electrons_per_atom": 2.0, "centre_eV": -2.58, "lower_mark_eV": -5.6, "upper_mark_eV": -0.3}, "La 4f": {"electrons_per_atom": 0.2, "centre_eV": -2.77, "lower_mark_eV": -4.6, "upper_mark_eV": -0.2}, "Ir 5d": {"electrons_per_atom": 7.9, "centre_eV": -3.07, "lower_mark_eV": -3.6, "upper_mark_eV": -2.9}, "Pt 5d": {"electrons_per_atom": 8.8, "centre_eV": -4.03, "lower_mark_eV": -4.5, "upper_mark_eV": -3.6}, "Br 4p": {"electrons_per_atom": 5.4, "centre_eV": -5.92, "lower_mark_eV": -6.4, "upper_mark_eV": -5.1}}, "states_at_the_fermi_level_per_eV_per_atom": 0.71, "mean_states_per_eV_per_atom_in_ranges_from_the_fermi_level": {"−1.5 to 0 eV": 0.43, "−0.3 to 0 eV": 0.54, "0 to 0.3 eV": 0.85, "0 to 1.5 eV": 0.99}, "shares_at_the_fermi_level_percent": {"La 5d": 67, "La 4f": 8, "Br 4p": 2, "Pt 5d": 1, "Ir 5d": 1, "the rest": 21}, "states_at_the_fermi_level_per_eV_per_atom_of_its_element": {"La 5d": 0.96, "La 4f": 0.12, "Ir 5d": 0.05, "Pt 5d": 0.044, "Br 4p": 0.044}}, "structure": {"cell": {"a": 7.417, "b": 12.533, "c": 8.173, "beta": 108.1}, "sites": [["La", "4i", 0.2642, 0, 0.7997], ["La", "8j", 0.2254, 0.1628, 0.2005], ["Ir", "2a", 0, 0, 0], ["Pt", "4g", 0, 0.3333, 0], ["Br", "2d", 0, 0.5, 0.5], ["Br", "4h", 0, 0.1666, 0.5]], "relaxed_in": "r²SCAN+rVV10", "starting_structure": "a calculated one from the Alexandria database"}, "ground_state": {"method": "r²SCAN+rVV10", "program": "our DFT code", "energy_above_hull_meV_per_atom": 0, "magnetic_order": "none"}, "notes_on_the_results": {"notes": ["Within 1.5 eV of the Fermi level the density of states, per eV and atom and averaged over about 0.1 eV, is highest (1.62) at +0.70 eV. It stays above half of that from +0.53 to +0.83 eV. Within 1.5 eV of the Fermi level it is lowest (0.10) at the lower end of that range."]}, "run_times": {"this_property": ["Our DFT code, r²SCAN+rVV10 single point with density of states (12 atoms, 180 k-points, 1,089-point k-mesh for the density of states): 2.0 min on 16 vCPUs (Intel Xeon)."]}}